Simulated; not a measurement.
{"formula": "Y2ScZn2", "space_group": "P4/mbm", "property": "orbital make-up of the electronic states", "method": {"name": "r²SCAN, with Löwdin's projections of the states", "program": "our DFT code", "known_error": "In our tests on 61 crystals, our DFT code and VASP agreed within 0.05 eV on a centre and 1 point on a share nine times in ten, but another choice of orbitals often changes a share by 10 to 60% of itself, and typically moves a centre by 0.1 eV, or by 0.3 for an early metal's d and 0.7 for a metal's p."}, "notes": ["Our DFT code projects the states on free atoms' orbitals, made orthogonal by Löwdin's method, and our own script averages over energy, so counts and shares are approximate.", "A shell's centre is the mean energy of the middle 80% of its filled states, over all its element's atoms, and its marks are the means around their 10% and 90% points. Its count includes its share of the bonds, so a formally empty shell has one too.", "In our tests against measurement (in arXiv:1505.05245 and arXiv:2007.11150), r²SCAN put the d states of Zn and Cd 1.6 to 3.2 eV too high.", "Energies are from the Fermi level, and states are counted down to −17 eV. A shell may have gaps between its marks, so its centre is a mean and needn't be a level. Weight in a distant band can pull a mark far out, and the centre too.", "Densities of states are of both spins, and are converged to about 5%, except beside narrow peaks and in dips. Those at the Fermi level are averaged over about 0.1 eV, so beside a steep edge they take in its tail.", "The rest of the states lies in shells that aren't named, such as most elements' outer s, or in no orbital, as between the atoms. Most metals' empty p shells aren't projected on, so their neighbours' counts and shares take in part of that weight.", "The d shells of Y and Sc are wide enough to take in part of the neighbours' states, so their weight in the filled states and at the Fermi level can be too high."], "caution": "The crystal's structure or ground state is in some doubt; see the notes after the results.", "values": {"filled_shells": {"Y 4d": {"electrons_per_atom": 2.5, "centre_eV": -1.33, "lower_mark_eV": -4.3, "upper_mark_eV": -0.2}, "Sc 3d": {"electrons_per_atom": 1.7, "centre_eV": -0.8, "lower_mark_eV": -3.0, "upper_mark_eV": -0.1}, "Zn 3d": {"electrons_per_atom": 9.9, "centre_eV": -7.09, "lower_mark_eV": -7.3, "upper_mark_eV": -6.9}}, "states_at_the_fermi_level_per_eV_per_atom": 0.82, "mean_states_per_eV_per_atom_in_ranges_from_the_fermi_level": {"−1.5 to 0 eV": 0.87, "−0.3 to 0 eV": 1.27, "0 to 0.3 eV": 0.85, "0 to 1.5 eV": 1.04}, "shares_at_the_fermi_level_percent": {"Y 4d": 46, "Sc 3d": 29, "the rest": 25}, "states_at_the_fermi_level_per_eV_per_atom_of_its_element": {"Y 4d": 0.93, "Sc 3d": 1.19, "Zn 3d": 0.01}}, "structure": {"cell": {"a": 7.936, "c": 3.777}, "sites": [["Y", "4g", 0.1712, 0.6712, 0], ["Sc", "2b", 0, 0, 0.5], ["Zn", "4h", 0.3737, 0.8737, 0.5]], "relaxed_in": "r²SCAN", "starting_structure": "a calculated one from the Alexandria database"}, "ground_state": {"method": "r²SCAN", "program": "our DFT code", "energy_above_hull_meV_per_atom": 60, "magnetic_order": "antiferromagnetic"}, "notes_on_the_results": {"notes": ["Within 1.5 eV of the Fermi level the density of states, per eV and atom and averaged over about 0.1 eV, is highest (1.84) at −0.30 eV. It stays above half of that from −0.53 to −0.08 eV. Within 1.5 eV of the Fermi level it is lowest (0.41) at the lower end of that range.", "The remaining notes are on the crystal's structure and ground state.", "Only some starts reach its moments, and DFT often gives such a metal moments that the real one lacks, so this one's may not be real."]}, "run_times": {"this_property": ["Our DFT code, r²SCAN single point with density of states (20 atoms, 160 k-points, 612-point k-mesh for the density of states, spin-polarised): 9.3 min on 16 vCPUs (Intel Xeon)."]}}